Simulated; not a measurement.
{"formula": "HoCo12B6", "space_group": "R-3m", "property": "magnetic ground state among collinear orders", "method": {"name": "r²SCAN", "program": "our DFT code", "known_error": "On metals of V to Ni other than oxides and halides in our tests, it told rightly whether a magnet has a net moment or is an antiferromagnet in 82 of 96, made strong magnets' net moments 14% too large on average, and gave moments to 13 of 22 that have no magnetic order. Its competing phases and elements may have used one too. Put on one zero, their energies agreed within 0.13 meV per atom in nine of ten, but about one magnetic run in fifty ended in another state."}, "notes": ["The moments are spins alone, and a site's is that within a sphere whose radius is about 0.4 of its atom's shortest bond.", "A label such as Co1 counts that element's sites, in the structure's order.", "Moments that are too large can reverse the polarisation's sign, as they do in iron.", "Ho is calculated as trivalent, with its 4f electrons held in the core, so their moment and levels are left out. Its PAW file is pslibrary's, regenerated with an added f projector that was set by agreement with VASP.", "r²SCAN puts the magnetic metals Cr, Fe and Co too low in energy beside many of their compounds, so one that has been made can seem unstable, most of all where that element is among its competing phases.", "In our tests r²SCAN made most magnetic metals' net moments too large, a few by over half. A weak moment can be several times too large, and even a large one may not be real."], "caution": "Some of these results are doubtful; see the notes after them.", "structure": {"cell": {"a": 9.332, "c": 7.346}, "sites": [["Ho", "3a", 0, 0, 0], ["Co", "18g", 0.3676, 0, 0.5], ["Co", "18h", 0.0905, 0.9095, 0.3664], ["B", "18h", 0.1495, 0.8505, 0.6193]], "relaxed_in": "r²SCAN", "starting_structure": "a calculated one from the Materials Project"}, "values": {"magnetic_order_without_4f_moments": "ferromagnetic", "kind_of_order_is_decided_in_this_method": true, "net_moment_without_4f_moments_μB_per_formula_unit": 9.56, "magnetisation_without_4f_moments_T": 0.6, "site_moments_without_4f_moments_μB": {"Ho": -0.09, "Co1": 0.46, "Co2": 1.35, "B": -0.06}, "spin_polarisation_at_fermi_level_percent_without_4f_moments": -30, "list_of_orders": [{"order": "parallel spins", "energy_meV_per_magnetic_atom": 0}, {"order": "spins opposed in none of the Co2–Co2 pairs at 2.45 Å, 1/6 of the Co1–Co2 pairs at 2.45 Å and 1/6 of the Co2–Co2 pairs at 2.51 Å", "energy_meV_per_magnetic_atom": 7.5}, {"order": "spins opposed in none of the Co2–Co2 pairs at 2.45 Å, 1/3 of the Co1–Co2 pairs at 2.45 Å and 1/3 of the Co2–Co2 pairs at 2.51 Å", "energy_meV_per_magnetic_atom": 19.9}, {"order": "spins opposed in all of the Co2–Co2 pairs at 2.45 Å and none at 2.51 Å (1.4 μB on only half of the Co)", "energy_meV_per_magnetic_atom": 78}]}, "measured": ["The measured magnetic order is ferrimagnetic, by magnetometry and neutron diffraction, at low temperature (Diop and Isnard, Journal of Physics: Condensed Matter, 2015). The calculation holds the 4f electrons of Ho in the core, and so leaves out their moments.", "A real order can be non-collinear, or repeat over a longer distance than any of the few arrangements that are calculated."], "ground_state": {"method": "r²SCAN", "program": "our DFT code", "energy_above_hull_meV_per_atom": 26}, "notes_on_the_results": {"notes": ["By their coarse meshes of k-points, the list's energies can be several meV off.", "The polarisation is averaged over about 0.1 eV, and is negative since it favours the minority spin.", "This is the lowest state found from 13 collinear starts. The list's distances and energies, per magnetic atom, are from rougher runs with fewer k-points, on the structure relaxed from parallel spins. With the two compared states relaxed and with the full k-points, the best other state lies 4.4 meV per magnetic atom higher. The list leaves out further states, from +57 up. The atoms that count as magnetic here are half of the Co."]}}